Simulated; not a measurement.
{"formula": "AgAu4Ge", "space_group": "Amm2", "property": "orbital make-up of the electronic states", "method": {"name": "r²SCAN, with Löwdin's projections of the states", "program": "our DFT code", "known_error": "In our tests on 61 crystals, our DFT code and VASP agreed within 0.05 eV on a centre and 1 point on a share nine times in ten, but another choice of orbitals often changes a share by 10 to 60% of itself, and typically moves a centre by 0.1 eV, or by 0.3 for an early metal's d and 0.7 for a metal's p."}, "notes": ["Our DFT code projects the states on free atoms' orbitals, made orthogonal by Löwdin's method, and our own script averages over energy, so counts and shares are approximate.", "A shell's centre is the mean energy of the middle 80% of its filled states, over all its element's atoms, and its marks are the means around their 10% and 90% points. Its count includes its share of the bonds, so a formally empty shell has one too.", "Energies are from the Fermi level, and states are counted down to −12 eV, or −17 for Ge 4s and Ge 4p. A shell may have gaps between its marks, so its centre is a mean and needn't be a level. Weight in a distant band can pull a mark far out, and the centre too.", "Densities of states are of both spins, and are converged to about 5%, except beside narrow peaks and in dips. Those at the Fermi level are averaged over about 0.1 eV, so beside a steep edge they take in its tail.", "These states are calculated without spin–orbit coupling, which would split Au 5d."], "caution": "Some of these results are doubtful; see the notes after them.", "values": {"filled_shells": {"Ag 4d": {"electrons_per_atom": 9.9, "centre_eV": -4.59, "lower_mark_eV": -6.3, "upper_mark_eV": -3.0}, "Au 5d": {"electrons_per_atom": 9.7, "centre_eV": -4.43, "lower_mark_eV": -6.3, "upper_mark_eV": -2.6}, "Ge 4s": {"electrons_per_atom": 1.8, "centre_eV": -7.85, "lower_mark_eV": -11.2, "upper_mark_eV": -1.5}, "Ge 4p": {"electrons_per_atom": 2.7, "centre_eV": -4.24, "lower_mark_eV": -8.1, "upper_mark_eV": -0.7}}, "states_at_the_fermi_level_per_eV_per_atom": 0.27, "mean_states_per_eV_per_atom_in_ranges_from_the_fermi_level": {"−1.5 to 0 eV": 0.32, "−0.3 to 0 eV": 0.3, "0 to 0.3 eV": 0.27, "0 to 1.5 eV": 0.29}, "shares_at_the_fermi_level_percent": {"Ge 4p": 23, "Au 5d": 19, "Ge 4s": 5, "Ag 4d": 2, "the rest": 50}, "states_at_the_fermi_level_per_eV_per_atom_of_its_element": {"Ag 4d": 0.041, "Au 5d": 0.079, "Ge 4s": 0.086, "Ge 4p": 0.38}}, "structure": {"cell": {"a": 4.831, "b": 2.886, "c": 15.179}, "sites": [["Ag", "2a", 0, 0, 0], ["Au", "2a", 0, 0, 0.333], ["Au", "2a", 0, 0, 0.6658], ["Au", "2b", 0.5, 0, 0.1098], ["Au", "2b", 0.5, 0, 0.4428], ["Ge", "2b", 0.5, 0, 0.7794]], "relaxed_in": "r²SCAN", "starting_structure": "a calculated one from the Alexandria database"}, "ground_state": {"method": "r²SCAN", "program": "our DFT code", "energy_above_hull_meV_per_atom": 103, "magnetic_order": "none"}, "notes_on_the_results": {"notes": ["Within 1.5 eV of the Fermi level the density of states, per eV and atom and averaged over about 0.1 eV, is highest (0.47) at −1.40 eV. Within 1.5 eV of the Fermi level it is lowest (0.25) at −1.15 eV.", "The rest of the states lies in shells that aren't named, such as most elements' outer s, or in no orbital, as between the atoms. At the Fermi level it is so large that the named shells are a poor description. Most metals' empty p shells aren't projected on, so their neighbours' counts and shares take in part of that weight."]}, "run_times": {"this_property": ["Our DFT code, r²SCAN single point with density of states (6 atoms, 1,152 k-points, 7,406-point k-mesh for the density of states): 62 s on 16 vCPUs (AMD EPYC)."]}}